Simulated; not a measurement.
{"formula": "Ca3Pt2Ge3", "space_group": "Cmcm", "property": "orbital make-up of the electronic states", "method": {"name": "r²SCAN, with Löwdin's projections of the states", "program": "our DFT code", "known_error": "In our tests on 61 crystals, our DFT code and VASP agreed within 0.05 eV on a centre and 1 point on a share nine times in ten, but another choice of orbitals often changes a share by 10 to 60% of itself, and typically moves a centre by 0.1 eV, or by 0.3 for an early metal's d and 0.7 for a metal's p."}, "notes": ["Our DFT code projects the states on free atoms' orbitals, made orthogonal by Löwdin's method, and our own script averages over energy, so counts and shares are approximate.", "A shell's centre is the mean energy of the middle 80% of its filled states, over all its element's atoms, and its marks are the means around their 10% and 90% points. Its count includes its share of the bonds, so a formally empty shell has one too.", "Energies are from the Fermi level, and states are counted down to −12 eV, or −17 for Ge 4s and Ge 4p. A shell may have gaps between its marks, so its centre is a mean and needn't be a level. Weight in a distant band can pull a mark far out, and the centre too.", "Densities of states are of both spins, and are converged to about 5%, except beside narrow peaks and in dips. Those at the Fermi level are averaged over about 0.1 eV, so beside a steep edge they take in its tail.", "The rest of the states lies in shells that aren't named, such as most elements' outer s, or in no orbital, as between the atoms. Most metals' empty p shells aren't projected on, so their neighbours' counts and shares take in part of that weight.", "The empty d shell of Ca is projected on for the shares, and not for the counts.", "The d shell of Ca is wide enough to take in part of the neighbours' states, so its weight at the Fermi level can be too high.", "These states are calculated without spin–orbit coupling, which would split Pt 5d."], "structure": {"cell": {"a": 4.36, "b": 10.635, "c": 14.523}, "sites": [["Ca", "4c", 0, 0.1328, 0.25], ["Ca", "8f", 0, 0.4146, 0.1117], ["Pt", "8f", 0, 0.2972, 0.6002], ["Ge", "4c", 0, 0.8326, 0.25], ["Ge", "8f", 0, 0.1254, 0.0354]], "relaxed_in": "r²SCAN", "starting_structure": "a calculated one from the Alexandria database"}, "values": {"filled_shells": {"Pt 5d": {"electrons_per_atom": 9.1, "centre_eV": -3.51, "lower_mark_eV": -4.9, "upper_mark_eV": -1.9}, "Ge 4s": {"electrons_per_atom": 1.6, "centre_eV": -8.49, "lower_mark_eV": -10.2, "upper_mark_eV": -2.9}, "Ge 4p": {"electrons_per_atom": 3.4, "centre_eV": -2.62, "lower_mark_eV": -5.2, "upper_mark_eV": -0.4}}, "states_at_the_fermi_level_per_eV_per_atom": 0.46, "mean_states_per_eV_per_atom_in_ranges_from_the_fermi_level": {"−1.5 to 0 eV": 0.56, "−0.3 to 0 eV": 0.54, "0 to 0.3 eV": 0.41, "0 to 1.5 eV": 0.3}, "shares_at_the_fermi_level_percent": {"Ge 4p": 45, "Ca 3d": 26, "Pt 5d": 17, "Ge 4s": 2, "the rest": 9}, "states_at_the_fermi_level_per_eV_per_atom_of_its_element": {"Ca 3d": 0.32, "Pt 5d": 0.32, "Ge 4s": 0.029, "Ge 4p": 0.55}}, "ground_state": {"method": "r²SCAN", "program": "our DFT code", "energy_above_hull_meV_per_atom": 12, "magnetic_order": "none"}, "notes_on_the_results": {"notes": ["Within 1.5 eV of the Fermi level the density of states, per eV and atom and averaged over about 0.1 eV, is highest (0.76) at −0.90 eV. It stays above half of that from −1.43 to +0.42 eV. Within 1.5 eV of the Fermi level it is lowest (0.18) at +1.35 eV."]}, "run_times": {"this_property": ["Our DFT code, r²SCAN single point with density of states, 2 runs (16 atoms, 243 k-points, 1,280-point k-mesh for the density of states): 42 to 93 s each on 16 vCPUs.", "Of these, the runs added for the analysis of the shells (methods run: r²SCAN) used 25 vCPU-minutes.", "Of these, the runs added for the analysis of the Fermi level (methods run: r²SCAN) used 11 vCPU-minutes.", "A calculation may also rest on runs that weren't added for it."]}}